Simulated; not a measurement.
{"property": "core-level binding energies and their shifts (XPS)", "surface": "hydroxylated monoclinic HfO₂(-111), with 2.3 terminal OH, 2.3 bridging OH and 2.3 H₂O per nm²", "species": "The face's own top atoms, with nothing added.", "structure_from": "r²SCAN+rVV10 in our DFT code relaxed it.", "series": ["Core levels of monoclinic HfO₂(-111), changing how the surface is ended"], "slab": "The slab was cut from the bulk crystal, with 3 trilayers, of which the lowest is held. Water was partly split on it, at places that were sought with the learned potential PET-MAD and ranked in r²SCAN+rVV10. Its back has the same ending, which is held too. Here its cell has 24 H, 84 O and 36 Hf in all, on 1.31 nm².", "definition": "A binding energy is the energy that takes one electron out of that atom's core shell, with the other electrons relaxed and the nuclei held, as in the main line of an X-ray photoelectron spectrum (XPS). It counts from the clean face's vacuum level, with the substrate's own lines held where they are on the clean face, as spectra are aligned in practice. A measured spectrum counts from the sample's Fermi level, and so lies several eV lower, so it's the distances between the lines here, the substrate's included, that compare with one. A shift is this line less the other, so that a positive one is a higher binding energy. Its initial-state part is the change in the depth of the shell's Kohn–Sham level without a hole, and its final-state part is the rest, which is negative where the hole is better screened. Satellites, multiplets and vibrations are left out.", "method": "Plane-wave PAW DFT in VASP 6.6.1, in r²SCAN, HSE06 and PBEsol, all on that one structure, with a cutoff of 450 eV, real-space projectors, Gaussian smearing of 0.05 eV, the Γ point, and the Coulomb kernel cut off across the vacuum. The PAW files are H, O and Hf_sv_GW. Each energy is the difference of two self-consistent total energies, with and without the hole (ΔSCF). The hole is spherical and has no spin, and the rest of the core is frozen. The runs have no spin. The electron leaves the slab. Our own classical correction turns the thin slab, with a hole in every cell, into a thick solid with one hole. It treats the hole as a charge in a layered dielectric (after Komsa and Pasquarello, Phys. Rev. Lett. 110, 095505, 2013), whose permittivity is the slab's own answer to a field in r²SCAN. With a hole the bands' fillings are held, with few or no empty bands, so VASP's warnings of too few bands and of their order are expected. The energy is minimised until a step gains under 3 meV, or for at most 16 steps (twice, if those still gain over 30), in PBEsol from the ground state's orbitals, and then in each other functional from the last one's. That aims at the state which grows out of the ground state, though where the hole pulls an empty level down, electrons can drift into it. Charges are Bader's, from critic2, and count the hole's own. They're only a rough guide to a shift, since a hole makes its atom's basin swell, and the border between two atoms of one element moves easily. A bond here is a distance within about 0.4 Å of the sum of two covalent radii.", "scale": "The calculation gives only differences, so each functional is made to match one measured line of each element, which no shift depends on: O 1s at 539.9 eV in H2O gas (as given by Ozaki et al., 2016); Hf 4f7/2 at 14.2 eV from the Fermi level in hafnium (as given by the X-Ray Data Booklet), with HSE06 made to match r²SCAN on HfCl4 gas instead. ", "known_errors": "Our lab check was on OH, water and small molecules on oxides, half of them on TiO₂. r²SCAN missed 14 measured shifts between two lines of one element in one sample by 0.30 eV on average, or 11% of their mean size (HSE06 by 0.31 eV and PBEsol by 0.29 eV), and by 1.1 at most, and had the right sign in 14 of the 14 of 0.2 eV or more. It missed 4 distances between lines of unlike elements by 0.34 eV on average, or 0.16% (HSE06 by 0.26 eV and PBEsol by 0.53 eV), and by 0.5 at most. That met our own marks. It had no case like this one, with such a species on this sort of substrate, so these values' errors may be larger. A transition metal's own line in a compound is less sure: r²SCAN missed 6 measured shifts of Ti, Cr, Fe and Co between gases by 0.45 eV on average, or 18% (HSE06 by 0.30 eV). The scale of Hf is set in a metallic crystal, and carries over to other materials less well. On such scales r²SCAN's binding energies of gases were off from measurements by -0.1 to +0.1 eV for Sn, -1.2 to -0.3 eV for Ti, -1.1 to -0.3 eV for Cr, +0.3 to +0.4 eV for Fe and +0.2 to +0.9 eV for Co (at most 0.3%), and no other element was tested. A distance between such a line and another element's has that error too, and shifts between like compounds should be surer. On the molecules by which we chose the PAW files, r²SCAN's shifts differed on average from those of all-electron PySCF, whose whole core relaxes, by 0.03 eV for O (2%; 8 molecules; 0.05 eV in the final-state part alone) and 0.04 eV for Hf (2%; 3 molecules; 0.25 eV in the final-state part alone). In tests on a few insulators and semiconductors, a line moved by 0.03 eV on average and 0.16 at most with the holes twice as far apart, at the same coverage (21 holes, in PBEsol); by 0.03 eV on average and 0.10 at most with a thicker slab (9 holes, in PBEsol); by 0.01 eV on average and 0.08 at most with a finer k-mesh (15 holes, in PBEsol); by 0.03 eV on average and 0.13 at most with a cutoff of 600 eV and exact projectors (9 holes, in r²SCAN). Between our thin slabs of one compound, the distance of the substrate's own lines from each other varies by up to about 0.4 eV (0.7 in SrTiO₃). A line also depends on its structure: bonds 0.02 Å shorter moved one molecule's Hf 4f by 0.22 eV.", "substrate": {"about": "Its own lines are of a hole on one atom near the clean slab's middle, which is only 5 Å under its outermost atoms, moved by their initial-state shifts to the mean of that element's atoms there.", "binding_energy_eV": {"Hf 4f7/2": {"r²SCAN": 20.85, "HSE06": 20.83, "PBEsol": 20.5}, "O 1s": {"r²SCAN": 534.74, "HSE06": 534.72, "PBEsol": 534.89}}, "standard_deviation_of_those_atoms'_levels_in_r²SCAN_eV": {"Hf": 0.04, "O": 0.27}, "electronic_permittivity_in_the_slab's_middle_in_r²SCAN": 4.5}, "lines": [{"line": "O 1s", "atom": "O1", "which_is": "O bonded to 2 H and Hf", "atoms_like_it_with_itself": 3, "bond_lengths_ang": {"H": [0.97, 1.01], "Hf": [2.29]}, "hydrogen_bonds": ["donated to O, 1.64 Å from the H"], "height_over_the_clean_face's_outermost_heavy_atom_ang": 0.0, "binding_energy_eV": {"r²SCAN": 537.98, "HSE06": 537.99, "PBEsol": 537.88}, "shifts": [{"from": "the substrate's own line", "eV": {"r²SCAN": 3.24, "HSE06": 3.27, "PBEsol": 3.0}, "initial-state_part_in_r²SCAN_eV": 1.38, "final-state_part_in_r²SCAN_eV": 1.86}], "in_r²SCAN": {"bader_charge_without_and_with_the_hole_e": [-1.35, null], "correction_for_the_hole's_images_already_included_eV": 2.53}}, {"line": "Hf 4f7/2", "atom": "Hf2", "which_is": "Hf bonded to 6 O", "atoms_like_it_with_itself": 3, "bond_lengths_ang": {"O": [1.98, 2.05, 2.11, 2.15, 2.16, 2.18]}, "height_over_the_clean_face's_outermost_heavy_atom_ang": -2.1, "binding_energy_eV": {"r²SCAN": 21.13, "HSE06": 21.13, "PBEsol": 20.78}, "shifts": [{"from": "the substrate's own line", "eV": {"r²SCAN": 0.27, "HSE06": 0.3, "PBEsol": 0.27}, "initial-state_part_in_r²SCAN_eV": 0.12, "final-state_part_in_r²SCAN_eV": 0.15}], "in_r²SCAN": {"bader_charge_without_and_with_the_hole_e": [2.64, 2.78], "correction_for_the_hole's_images_already_included_eV": 2.29}}, {"line": "O 1s", "atom": "O3", "which_is": "O bonded to H and Hf", "atoms_like_it_with_itself": 3, "bond_lengths_ang": {"H": [0.96], "Hf": [2.09]}, "hydrogen_bonds": ["accepted from O, 2.19 Å from the H", "accepted from O, 1.64 Å from the H"], "height_over_the_clean_face's_outermost_heavy_atom_ang": -0.3, "binding_energy_eV": {"r²SCAN": 535.97, "HSE06": 535.92, "PBEsol": 536.02}, "shifts": [{"from": "the substrate's own line", "eV": {"r²SCAN": 1.23, "HSE06": 1.2, "PBEsol": 1.13}, "initial-state_part_in_r²SCAN_eV": 0.13, "final-state_part_in_r²SCAN_eV": 1.1}], "in_r²SCAN": {"bader_charge_without_and_with_the_hole_e": [-1.31, -0.8], "correction_for_the_hole's_images_already_included_eV": 2.5}}, {"line": "O 1s", "atom": "O4", "which_is": "O bonded to H and 2 Hf", "atoms_like_it_with_itself": 3, "bond_lengths_ang": {"H": [0.97], "Hf": [2.16, 2.22]}, "hydrogen_bonds": ["donated to O, 2.19 Å from the H"], "height_over_the_clean_face's_outermost_heavy_atom_ang": -1.0, "binding_energy_eV": {"r²SCAN": 536.33, "HSE06": 536.34, "PBEsol": 536.33}, "shifts": [{"from": "the substrate's own line", "eV": {"r²SCAN": 1.6, "HSE06": 1.61, "PBEsol": 1.45}, "initial-state_part_in_r²SCAN_eV": 0.62, "final-state_part_in_r²SCAN_eV": 0.98}], "in_r²SCAN": {"bader_charge_without_and_with_the_hole_e": [-1.34, -0.87], "correction_for_the_hole's_images_already_included_eV": 2.4}}, {"line": "Hf 4f7/2", "atom": "Hf5", "which_is": "Hf bonded to 7 O", "atoms_like_it_with_itself": 9, "bond_lengths_ang": {"O": "2.02 to 2.22"}, "height_over_the_clean_face's_outermost_heavy_atom_ang": -2.6, "binding_energy_eV": {"r²SCAN": 21.05, "HSE06": 21.03, "PBEsol": 20.68}, "shifts": [{"from": "the substrate's own line", "eV": {"r²SCAN": 0.19, "HSE06": 0.2, "PBEsol": 0.18}, "initial-state_part_in_r²SCAN_eV": 0.09, "final-state_part_in_r²SCAN_eV": 0.1}], "in_r²SCAN": {"bader_charge_without_and_with_the_hole_e": [2.64, 2.79], "range_of_the_like_atoms'_initial-state_shifts_from_this_one_eV": [-0.18, 0.02], "correction_for_the_hole's_images_already_included_eV": 2.26}}, {"line": "O 1s", "atom": "O6", "which_is": "O bonded to 3 Hf", "atoms_like_it_with_itself": 6, "bond_lengths_ang": {"Hf": [2.15, 2.18, 2.18]}, "height_over_the_clean_face's_outermost_heavy_atom_ang": -1.7, "binding_energy_eV": {"r²SCAN": 534.41, "HSE06": 534.39, "PBEsol": 534.56}, "shifts": [{"from": "the substrate's own line", "eV": {"r²SCAN": -0.33, "HSE06": -0.34, "PBEsol": -0.32}, "initial-state_part_in_r²SCAN_eV": -0.33, "final-state_part_in_r²SCAN_eV": 0.0}], "in_r²SCAN": {"bader_charge_without_and_with_the_hole_e": [-1.34, -0.81], "range_of_the_like_atoms'_initial-state_shifts_from_this_one_eV": [0.0, 0.24], "correction_for_the_hole's_images_already_included_eV": 2.32}}, {"line": "O 1s", "atom": "O7", "which_is": "O bonded to 4 Hf", "atoms_like_it_with_itself": 6, "bond_lengths_ang": {"Hf": [2.11, 2.18, 2.22, 2.23]}, "height_over_the_clean_face's_outermost_heavy_atom_ang": -3.0, "binding_energy_eV": {"r²SCAN": 535.1, "HSE06": 535.12, "PBEsol": 535.23}, "shifts": [{"from": "the substrate's own line", "eV": {"r²SCAN": 0.36, "HSE06": 0.4, "PBEsol": 0.35}, "initial-state_part_in_r²SCAN_eV": 0.28, "final-state_part_in_r²SCAN_eV": 0.08}], "in_r²SCAN": {"bader_charge_without_and_with_the_hole_e": [-1.35, -0.82], "correction_for_the_hole's_images_already_included_eV": 2.25}}, {"line": "O 1s", "atom": "O8", "which_is": "O bonded to 3 Hf", "atoms_like_it_with_itself": 6, "bond_lengths_ang": {"Hf": [2.05, 2.06, 2.14]}, "height_over_the_clean_face's_outermost_heavy_atom_ang": -2.2, "binding_energy_eV": {"r²SCAN": 534.28, "HSE06": 534.27, "PBEsol": 534.46}, "shifts": [{"from": "the substrate's own line", "eV": {"r²SCAN": -0.46, "HSE06": -0.46, "PBEsol": -0.43}, "initial-state_part_in_r²SCAN_eV": -0.58, "final-state_part_in_r²SCAN_eV": 0.12}], "in_r²SCAN": {"bader_charge_without_and_with_the_hole_e": [-1.29, -0.78], "range_of_the_like_atoms'_initial-state_shifts_from_this_one_eV": [-0.01, 0.33], "correction_for_the_hole's_images_already_included_eV": 2.29}}], "agreement_of_the_functionals": {"shifts_whose_sign_they_agree_on": 8, "shifts_whose_sign_they_disagree_on": 0, "their_mean_span": "0.08 eV, or 9% of the shifts' mean size"}, "structure": {"about": "In Å, with z along the outward normal. The atoms with lines are numbered, and the slab's nearest atoms follow.", "cell_ang": [[11.87, 0.0, 0.0], [-4.945, 11.033, 0.0], [0.0, 0.0, 22.0]], "atoms": ["O1 0.00 0.00 0.00", "Hf2 -0.16 3.93 -2.06", "O3 2.77 5.83 -0.31", "O4 -4.77 -0.59 -0.96", "Hf5 -3.02 5.81 -2.63", "O6 -1.12 2.05 -1.68", "O7 -2.73 0.43 -2.97", "O8 1.11 5.52 -2.25", "H 3.57 5.82 0.24", "H -4.26 0.11 -0.52", "H 0.35 0.89 0.11", "H 0.81 -0.60 0.04", "H 1.47 6.76 0.04", "O 0.86 3.08 -3.53", "O -4.26 4.25 -2.29", "Hf 3.10 6.08 -2.35", "O -1.28 5.74 -1.52", "O -1.93 3.98 -3.21", "Hf -3.17 2.40 -2.35", "Hf -0.03 7.34 -2.18", "O -2.73 5.92 -4.76", "O -4.74 6.76 -3.53", "Hf -6.43 0.26 -2.06", "O 1.49 3.09 -0.96", "Hf -2.37 0.53 -5.12", "Hf -0.69 -0.02 -2.18", "H 2.01 3.79 -0.52", "O -2.06 7.79 -2.97", "Hf -3.68 -1.54 -2.63", "O -4.11 6.76 -0.96", "H -2.70 2.14 0.24", "O -0.65 -0.32 -4.22"]}, "run_times": ["the ground state of a slab in VASP, in PBEsol and then r²SCAN and then HSE06, with its answer to a field (144 atoms): 5,910 s on 16 vCPUs (AMD EPYC).", "a core hole of a slab in VASP, in PBEsol and then r²SCAN and then HSE06, 10 runs (144 atoms): 1,468 to 3,099 s each on 16 vCPUs (AMD EPYC, Intel Xeon)."]}